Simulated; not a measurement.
{"formula": "NaBr", "space_group": "Fm-3m", "property": "relaxed structure and ground state", "method": {"name": "r²SCAN+D4", "program": "dft", "in_general": "The crystal is relaxed with density functional theory in a plane-wave PAW code, using r²SCAN+D4, with spin. That is r²SCAN, a meta-GGA functional, with the D4 correction for dispersion forces. DFT starts from a learned potential's guess (PET-MAD or PET-OMat) where that lies near the starting structure, and from the starting structure too where the guess goes far. A few collinear magnetic orders are tried wherever a moment survives, and the relaxation keeps the starting symmetry unless such an order lowers it. All this is at 0 K, for perfectly ordered crystals, without zero-point energy, spin–orbit coupling or a Hubbard U. D4 adds an attraction between pairs of atoms, whose strength goes by their elements, their numbers of neighbours and their estimated charges, and a term for triples. For many elements the pairs' strength can change abruptly with the number of neighbours, which put steps of up to 40 meV per atom in the energies of their measured crystals as we scaled the cells. Such steps turned up with Be, Na, Mg, K, Ca, Cr, Mn, Fe, Co, Ni, Rb, Sr, Tc, Ru, Pd, In, Sn, Cs, Ba, Eu, Re, Os, Tl and Pb, though seldom with some of them. Smaller ones, of up to about 7 meV per atom, also turned up with some of the other elements, most often Mo and W."}, "notes": ["The dispersion term of r²SCAN+D4 can change abruptly with an atom's number of neighbours. As we scaled measured crystals' cells, this put steps of up to 18 meV per atom in the energies of some with Na. We didn't check this crystal or its elements' references for such a step. One could make its cell and energy wrong."], "values": {"volume_Å3_per_atom": 25.99, "density_g_per_cm3": 3.29, "formation_energy_eV_per_atom": -1.805, "band_gap_eV": 5.02, "least_direct_gap_eV": 5.02, "magnetic_order": "none"}, "structure": {"cell": {"a": 5.924}, "sites": [["Na", "4a", 0, 0, 0], ["Br", "4b", 0.5, 0.5, 0.5]], "relaxed_in": "r²SCAN+D4", "starting_structure": "a measured one from the Crystallography Open Database", "before_relaxation": {"space_group": "Fm-3m", "cell": {"a": 5.974}, "sites": [["Na", "4a", 0, 0, 0], ["Br", "4b", 0.5, 0.5, 0.5]]}}, "measured": ["Measured at 305 K: a = 5.974 Å (Deshpande, Acta Crystallographica, 1961; COD 9007464). The relaxed volume is 2.5% smaller."], "notes_on_the_results": {"notes": ["Relaxed NaBr: space group Fm-3m, 2 atoms in the primitive cell, 25.99 Å³ per atom, 3.29 g/cm³", "Neighbours: Na has 6 Br at 2.96 Å [NaBr₆ octahedron]. Br has 6 Na at 2.96 Å.", "Formation energy: −1.805 eV per atom, from bcc Na (space group Im-3m) and solid Br₂ (space group Cmce).", "Magnetism: no moments survive from a start with parallel spins.", "Band gap (r²SCAN+D4): 5.02 eV, direct, at Γ."]}, "run_times": {"this_calculation": ["r²SCAN+D4 single point, 2 runs (2 atoms): 2 s (6×6×6 k-mesh, spin-polarised) and 2 s (9×9×9 k-mesh) on 4 vCPUs (Intel Xeon).", "r²SCAN+D4 relaxation (2 atoms, 6×6×6 k-mesh, 4 steps): 2 s on 4 vCPUs (Intel Xeon).", "r²SCAN+D4 single point with band energies, 2 runs (2 atoms, 6×6×6 k-mesh): 1 s (bands at 45 k-points) and 1 s (bands at 2 k-points) on 4 vCPUs (Intel Xeon).", "Together these used 32 vCPU-seconds."]}}